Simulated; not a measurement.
{"formula": "RuAl6", "space_group": "Cmcm", "property": "lattice thermal conductivity", "of": {"temperature_K": 300}, "method": {"name": "the phonons' Boltzmann equation by relaxation times, with three-phonon and isotope scattering but none by electrons, and wave-like tunnelling between branches, on forces from r²SCAN", "program": "The DFT code and phono3py 4.13, with our own scripts for the force constants", "known_error": "In our tests near 300 K, some in PBEsol, crystals that were too anharmonic for this method or had imaginary modes came out at 0.3 to 4 times the measured value."}, "notes": ["As calculated, the crystal has no gap, or one of under 0.1 eV. Heat that electrons carry, which is most of a good metal's, is left out, and so is their scattering of phonons.", "Wavevectors q are in the reciprocal axes of the conventional cell."], "caution": "Some of these results are doubtful; see the notes after them.", "structure": {"cell": {"a": 7.465, "b": 6.505, "c": 8.945}, "sites": [["Ru", "4c", 0, 0.0349, 0.25], ["Al", "8e", 0.1806, 0, 0], ["Al", "8f", 0, 0.3577, 0.0988], ["Al", "8g", 0.1805, 0.7007, 0.25]], "relaxed_in": "r²SCAN", "starting_structure": "a calculated one from the Materials Project"}, "values": {"conductivity_W_per_m_K": null}, "ground_state": {"method": "r²SCAN", "program": "dft", "energy_above_hull_meV_per_atom": 0, "magnetic_order": "none"}, "notes_on_the_results": {"notes": ["The conductivity isn't settled, since the fitted force constants give imaginary phonons, among them one of 17i cm⁻¹ at q = (2/7, 0, 0) (in the Brillouin zone of Cmcm), with 91% of its kinetic energy on Al, so the crystal may be unstable at 0 K in this method, though the fit's error can be as large in a soft mode.", "With the imaginary modes simply left out, phono3py gives 2.7 W/(m K) at 300 K, as a mean over directions, with principal values from 2.3 to 3.2. That is by relaxation times and tunnelling, and without four-phonon scattering. It may be far off, and counts as no value. In our test in DFT, five real crystals with modes of up to 110i cm⁻¹ came out at 0.3 to 1.9 times their measured conductivities.", "A separate calculation of its harmonic spectrum, by frozen waves, found no imaginary mode at its own wavevectors."]}, "run_times": {"this_property": ["Drawing of randomly displaced supercells: 2 s on 4 vCPUs (AMD EPYC).", "r²SCAN single point, 104 runs: from 10 s (42 atoms, 36 k-points) to 61 s (70 atoms, 48 k-points) on 16 vCPUs, summing to 49 min.", "phono3py, harmonic phonons, after a fit of force constants to given forces (14 atoms, 630 q-points): 54 s on 16 vCPUs (AMD EPYC).", "phono3py, phonon Boltzmann transport by relaxation times with three-phonon scattering, after a fit of force constants to given forces (14 atoms, 630 q-points): 3.5 min on 16 vCPUs (AMD EPYC).", "Together these used 14 vCPU-hours."]}}